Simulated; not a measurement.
{"formula": "Pd6Ag5Sb", "space_group": "Immm", "property": "relaxed structure and formation energy", "method": {"name": "r²SCAN", "program": "dft", "known_error": "On alloys and other crystals with few anions or none in our tests, it missed measured formation enthalpies by 0.05 eV per atom and volumes by 1.5% on average. Its competing phases and elements may have used any of our builds. Put on one zero, their energies agreed within 0.13 meV per atom in nine of ten, but about one magnetic run in fifty ended in another state."}, "notes": ["A learned potential took the relaxation's first steps, and DFT finished it. No distortion of lower symmetry was looked for, except any that an order of spins or orbitals brings, so the crystal may be unstable against one.", "The values with spin–orbit coupling rest on a further run, with no atom moved. All the others leave it out.", "The hull is built from a list of measured and predicted phases of these elements, in the same method. Most of those were relaxed by a learned potential and then loosely by DFT, which in a few left the potential's cell as it was.", "In our tests the cohesive energies of 22 transition metals missed by 0.4 eV per atom on average, and a compound carries its elements' errors in proportion.", "The states at the Fermi level are averaged over about 0.1 eV.", "A label such as Pd1 counts that element's sites, in the structure's order.", "The formation energy is relative to fcc Pd (ferromagnetic in r²SCAN, unlike the real metal; the moments lower that metal by about 10 meV per Pd atom), fcc Ag and rhombohedral Sb.", "Our list of phases has no other structure of this formula, so none was compared."], "structure": {"cell": {"a": 4.306, "b": 7.183, "c": 12.705}, "sites": [["Pd", "4g", 0, 0.2744, 0], ["Pd", "8l", 0, 0.2357, 0.3393], ["Ag", "2b", 0, 0.5, 0.5], ["Ag", "4i", 0, 0, 0.1594], ["Ag", "4j", 0.5, 0, 0.3142], ["Sb", "2c", 0.5, 0.5, 0]], "relaxed_in": "r²SCAN", "before_relaxation": {"source": "a calculated one from the Alexandria database", "space_group": "Immm", "cell": {"a": 4.346, "b": 7.267, "c": 12.822}, "sites": [["Pd", "4g", 0, 0.2752, 0], ["Pd", "8l", 0, 0.2354, 0.3394], ["Ag", "2b", 0, 0.5, 0.5], ["Ag", "4i", 0, 0, 0.1593], ["Ag", "4j", 0.5, 0, 0.3146], ["Sb", "2c", 0.5, 0.5, 0]]}}, "values": {"formation_energy_eV_per_atom": -0.196, "energy_above_hull_meV_per_atom": 0, "cohesive_energy_eV_per_atom": 3.65, "band_gap_eV": 0.0, "states_at_fermi_level_per_eV_per_atom": 0.26, "unenhanced_sommerfeld_coefficient_mJ_per_K2_per_mol_of_atoms": 0.62, "density_g_per_cm3": 10.98, "volume_Å3_per_atom": 16.37, "magnetic_order": "none", "formation_energy_with_spin_orbit_eV_per_atom": -0.193, "band_gap_with_spin_orbit_eV": 0.0, "states_at_fermi_level_with_spin_orbit_per_eV_per_atom": 0.26, "dimensions_of_bonding": 3, "is_polar": false, "nearest_neighbours_Å": {"Pd–Sb": 2.65, "Pd–Ag": 2.72}, "neighbours": {"Pd1": "2 Sb at 2.69 Å, 6 Ag (2 at 2.83, 2 at 2.86 and 2 at 2.92 Å) and 5 Pd (4 at 2.97 and 1 at 3.24 Å)", "Pd2": "1 Sb at 2.65 Å, 7 Ag at 2.72 to 2.87 Å and 4 Pd (2 at 2.97 and 2 at 3.13 Å)", "Ag1": "8 Pd (4 at 2.79 and 4 at 2.92 Å) and 4 Ag at 2.96 Å [cuboctahedron]", "Ag2": "8 Pd (2 at 2.83, 2 at 2.84 and 4 at 2.87 Å) and 4 Ag (2 at 2.92 and 2 at 2.96 Å) [cuboctahedron]", "Ag3": "8 Pd (2 at 2.72, 4 at 2.76 and 2 at 2.86 Å), 2 Ag at 2.92 Å and 2 Sb at 3.20 Å", "Sb": "8 Pd (4 at 2.65 and 4 at 2.69 Å) and 4 Ag at 3.20 Å"}, "lowest_mixture_of_other_formulas": [{"formula": "PdAg3", "space_group": "P4/mmm", "share_of_atoms": 0.556, "formation_energy_eV_per_atom": -0.075, "structure_is_by_analogy": true}, {"formula": "Pd5Sb", "space_group": "C2/m", "share_of_atoms": 0.344, "formation_energy_eV_per_atom": -0.315, "structure_is_by_analogy": true}, {"formula": "Pd20Sb7", "space_group": "R-3", "share_of_atoms": 0.1, "formation_energy_eV_per_atom": -0.439, "structure_is_from": "the Materials Project"}], "energy_above_that_mixture_meV_per_atom": -2}, "notes_on_the_results": {"notes": ["The relaxed crystal is itself among the listed phases, one from Alexandria.", "No lower state came from starting with parallel spins."]}, "run_times": {"relaxation_and_ground_state": ["The learned potential PET-MAD, first guess at the structure, which DFT may not use (12 atoms): 14 s on 4 vCPUs (Intel Xeon).", "r²SCAN single point, 4 runs (12 atoms): from 17 s (48 k-points, spin-polarised) to 32 s (192 k-points, spin-polarised, light settings) on 4 vCPUs (AMD EPYC), summing to 97 s.", "r²SCAN single point (12 atoms, 480 k-points): 15 s on 16 vCPUs (AMD EPYC).", "r²SCAN relaxation, 2 runs (12 atoms): 17 s (192 k-points, 7 steps) and 24 s (480 k-points, 6 steps) on 16 vCPUs (AMD EPYC).", "r²SCAN single point with band energies (12 atoms, 243 k-points, bands at 193 k-points): 18 s on 16 vCPUs (AMD EPYC).", "r²SCAN single point with density of states (12 atoms, 135 k-points, 1,080-point k-mesh for the density of states): 15 s on 16 vCPUs (AMD EPYC).", "r²SCAN+SOC single point with density of states (12 atoms, 135 k-points, 1,080-point k-mesh for the density of states): 49 s on 16 vCPUs (AMD EPYC).", "Together these used 44 vCPU-minutes."]}}